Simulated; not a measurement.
{"formula": "MnCuZn4", "space_group": "P4/mmm", "property": "magnetic ground state among collinear orders", "method": {"name": "r²SCAN", "program": "dft", "known_error": "On metals of V to Ni other than oxides and halides in our tests, it told rightly whether a magnet has a net moment or is an antiferromagnet in 82 of 96, made strong magnets' net moments 14% too large on average, and gave moments to 13 of 22 that have no magnetic order. Its competing phases and elements may have used any of our builds. Put on one zero, their energies agreed within 0.13 meV per atom in nine of ten, but about one magnetic run in fifty ended in another state."}, "notes": ["The moments are spins alone, and a site's is that within a sphere whose radius is about 0.4 of its atom's shortest bond.", "A label such as Zn2 counts that element's sites, in the structure's order.", "Moments that are too large can reverse the polarisation's sign, as they do in iron.", "In our tests r²SCAN made most magnetic metals' net moments too large, a few by over half. A weak moment can be several times too large, and even a large one may not be real."], "caution": "Some of these results are doubtful; see the notes after them.", "values": {"magnetic_order": "ferromagnetic", "kind_of_order_is_decided_in_this_method": true, "net_moment_μB_per_formula_unit": 3.77, "magnetisation_T": 0.54, "site_moments_μB": {"Mn": 3.82, "Zn2": -0.05}, "spin_polarisation_at_fermi_level_percent": -30, "list_of_orders": [{"order": "parallel spins", "energy_meV_per_magnetic_atom": 0}, {"order": "spins opposed in none of the Mn–Mn pairs at 2.81 Å, none at 3.97 Å and all at 10.35 Å", "energy_meV_per_magnetic_atom": 10.0}, {"order": "spins opposed in 1/4 of the Mn–Mn pairs at 2.81 Å, half at 3.97 Å and all at 10.35 Å", "energy_meV_per_magnetic_atom": 42}, {"order": "spins opposed in 1/4 of the Mn–Mn pairs at 2.81 Å, half at 3.97 Å and none at 10.35 Å", "energy_meV_per_magnetic_atom": 52}, {"order": "spins opposed in all of the Mn–Mn pairs at 2.81 Å, none at 3.97 Å and all at 10.35 Å", "energy_meV_per_magnetic_atom": 151}]}, "structure": {"cell": {"a": 2.841, "c": 10.085}, "sites": [["Mn", "1a", 0, 0, 0], ["Cu", "1d", 0.5, 0.5, 0.5], ["Zn", "2g", 0, 0, 0.3476], ["Zn", "2h", 0.5, 0.5, 0.177]], "relaxed_in": "r²SCAN", "starting_structure": "a calculated one from the Alexandria database"}, "ground_state": {"method": "r²SCAN", "program": "dft", "energy_above_hull_meV_per_atom": 39}, "notes_on_the_results": {"notes": ["By their coarse meshes of k-points, the list's energies can be several meV off.", "The polarisation is averaged over about 0.1 eV, and is negative since it favours the minority spin.", "This is the lowest state found from 13 collinear starts. The list's distances and energies, per Mn, are from rougher runs with fewer k-points, on the structure to which parallel spins first relaxed. With the two compared states relaxed and with the full k-points, the best other state lies 4.1 meV per Mn higher. The list leaves out further states, from +63 up.", "The best other state, which lay at +10.0 meV per Mn in the rougher runs, has relaxed into a structure that differs from the ground state's by a strain of up to 2.1%. A start with parallel spins that is relaxed from there reaches no clearly lower form."]}}